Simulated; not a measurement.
{"property": "hyperfine couplings of a paramagnetic defect, as ESR and ENDOR would see them", "host": "α-quartz SiO₂", "formula": "SiO2", "defect": "Al on a site of Si next to B on a site of Si", "symbol": "Al_Si–B_Si", "charge": -1, "spin_S": "1/2", "method": "Every coupling is calculated by DFT, and not measured, in the plane-wave PAW program VASP 6.6.1 (a patched build), with the tensors as in Szász, Hornos, Marsman and Gali (Phys. Rev. B 88, 075202). Each is under its method's name: the screened hybrid HSE06; DD-PBE0, an unscreened hybrid with a share of 1/ε∞ = 0.417 of exact exchange (with ε∞ from r²SCAN in our DFT code); the meta-GGA r²SCAN; or the GGA PBEsol. With less exact exchange a trapped carrier tends to spread further. The cell has 144 sites, on r²SCAN's lattice from our DFT code, with the Γ point alone, a cutoff of 400 eV and the PAW files Al_GW, B, O and Si_GW. The starting structure and the spin came from an earlier search over sites, shapes and spins, in r²SCAN and HSE06 in our DFT code. HSE06 relaxed it at that spin, aiming at forces under 0.05 eV/Å. Each method was then made self-consistent at that one structure and spin, from HSE06's orbitals. The contact term includes VASP's perturbative term for the core's polarisation at B and O, which VASP finds with a GGA's potential in every method. It leaves out the frozen core's polarisation at Al and Si. The calculation is scalar-relativistic, with no spin–orbit coupling, and so has no g shift and no orbital term. It has no vibrations either. Nuclear spins, moments and abundances are from EasySpin's table, after Stone (IAEA INDC(NDS)-0658 and 0650).", "lab_check": "For nuclei other than transition-metal guests' own, the method passed its check against 73 measured couplings of 45 centres: HSE06's median error in a coupling's size was 7%, with 65 within 30%. DD-PBE0's was 7%, r²SCAN's 10% and PBEsol's 19%. HSE06's median error in 16 measured quadrupole couplings' sizes was 8%, and 58 of 71 centres had the point group of their source's model. Signs weren't checked, and many of the measured values were read from abstracts or from others' tables. Another 8 measured centres have no finished calculation.", "known_error": "In tests in HSE06 on a few centres, the largest coupling of the atom with the most spin changed by up to 7% in a cell twice as large (5 centres, in SiC, AlN, Si₃N₄ and HfO₂), by up to 3% with a higher cutoff and finer grids (9 centres), and by under 1% when relaxed further (10). In the first two of those tests, weaker couplings changed by up to 11% and 6%. All of those were at the Γ point. For five more centres in smaller cells of InGaZnO₄, In₂O₃ and ZnO, three of them at a mean-value point, the higher cutoff and finer grids changed none by over 4%. In narrower gaps the spin reaches further, and the errors are larger: for Se⁺ in Si, in PBEsol, 512 sites on a mesh changed the nearest Si's coupling by about 20%, and a weaker one by over a factor of two. Each PAW file was tested on a few small radicals or free ions, against all-electron X2C in PySCF in the same functional, with the coupling's operator by our own code. Each isotope below has VASP's error in a for the worst test with s-like spin, and for the worst with pure p or d spin, whose a comes from polarisation alone, where there was such a test. Those errors are percentages of the all-electron HSE06 value, and a positive one lies on the side away from zero. With p or d spin, much of r²SCAN's and PBEsol's difference from HSE06 in a is this error in the core's treatment, so b and the atoms' spins compare the functionals more fairly. The field gradients weren't tested in that way. Quadrupole couplings of B, Zn, Ga, Ge and In may be somewhat off. Searching 61 defects again, with three times the random moves, found a lower state at 7 of their 183 stable charges (4%).", "definitions": "Couplings are for H = S·A·I, with the state's whole spin S, and include the sign of the isotope's magnetic moment. The isotropic part a is the contact term. The axial part b is half of the dipolar principal value of largest size, so an axial tensor has a + 2b along its axis and a − b across it. At g = 2, 28.0 MHz splits a line by 1 mT. Vzz is the electric field gradient's principal value of largest size, and η is |Vxx − Vyy|/|Vzz|. In the methods other than HSE06, b and Vzz are from the principal values whose axes lie nearest to HSE06's. An atom's spin is the net spin, in electrons, of all the space that is nearer to it than to any other atom, so a vacancy's is shared among its neighbours. The parts by angular momentum are those within its PAW sphere, which misses much of a diffuse orbital and can take in some of a neighbour's. Places are in Å from the defect's middle. They and the axes are in the Cartesian frame of the primitive cell below. A small v is a vacancy.", "notes": ["DD-PBE0 gathers the spin more tightly, and has a force of 0.5 eV/Å at this structure. In a host that screens so weakly HSE06 can still spread a hole too far.", "The quadrupole coupling of Al may be somewhat too small, through its PAW file."], "structure_in_HSE06": {"in_words": "One Al lies on a 4-fold site of Si, with 4 O at 1.70 to 1.84 Å. One B lies on a 4-fold site of Si, with 4 O at 1.43 to 1.53 Å. Those two atoms are 3.14 Å apart.", "atoms_as_element_x_y_z_spin": ["Al -1.27 0.17 -0.90 0.00", "B 1.27 -0.17 0.90 -0.01", "O 0.71 -1.40 1.38 0.00", "O 2.53 -0.41 0.25 0.05", "O 1.26 0.86 1.91 0.08", "O 0.39 0.46 -0.18 0.85", "O -1.08 -0.99 -2.13 0.02", "O -2.28 -0.37 0.37 0.01", "O -1.84 1.63 -1.60 0.00"]}, "spin_on_all_atoms_by_element": {"HSE06": {"Al": 0.0, "B": -0.01, "O": 1.02, "Si": 0.0}, "DD-PBE0": {"Al": 0.0, "B": -0.01, "O": 1.02, "Si": 0.0}, "r²SCAN": {"Al": -0.01, "B": -0.02, "O": 1.02, "Si": 0.0}, "PBEsol": {"Al": 0.0, "B": -0.01, "O": 1.01, "Si": 0.0}}, "isotopes": {"²⁷Al": {"I": "5/2", "γ/2π_MHz/T": 11.103, "Q_barn": 0.1466, "natural_abundance_percent": 100.0, "tests_on_radicals": {"with s-like spin": {"all_electron_a_in_HSE06_MHz": 640, "VASP's_error_percent": {"HSE06": -1, "r²SCAN": -5, "PBEsol": 0}}, "with pure p spin": {"all_electron_a_in_HSE06_MHz": -118, "VASP's_error_percent": {"HSE06": 4, "r²SCAN": 11, "PBEsol": -4}}, "VASP's_error_in_b_in_HSE06_percent": 0}}, "¹¹B": {"I": "3/2", "γ/2π_MHz/T": 13.663, "Q_barn": 0.04059, "natural_abundance_percent": 80.1, "tests_on_radicals": {"with s-like spin": {"all_electron_a_in_HSE06_MHz": 375, "VASP's_error_percent": {"HSE06": 1, "r²SCAN": 2, "PBEsol": 4}}, "with pure p spin": {"all_electron_a_in_HSE06_MHz": -22.0, "VASP's_error_percent": {"HSE06": 99, "r²SCAN": -81, "PBEsol": 5}}, "VASP's_error_in_b_in_HSE06_percent": 2}}, "¹⁷O": {"I": "5/2", "γ/2π_MHz/T": -5.774, "Q_barn": -0.0256, "natural_abundance_percent": 0.038, "tests_on_radicals": {"with s-like spin": {"all_electron_a_in_HSE06_MHz": -275, "VASP's_error_percent": {"HSE06": 3, "r²SCAN": 15, "PBEsol": 6}}, "with pure p spin": {"all_electron_a_in_HSE06_MHz": -58.8, "VASP's_error_percent": {"HSE06": 5, "r²SCAN": 69, "PBEsol": 19}}, "VASP's_error_in_b_in_HSE06_percent": 2}}, "²⁹Si": {"I": "1/2", "γ/2π_MHz/T": -8.465, "natural_abundance_percent": 4.6832, "tests_on_radicals": {"with s-like spin": {"all_electron_a_in_HSE06_MHz": -416, "VASP's_error_percent": {"HSE06": 1, "r²SCAN": -5, "PBEsol": 2}}, "with pure p spin": {"all_electron_a_in_HSE06_MHz": -145, "VASP's_error_percent": {"HSE06": 3, "r²SCAN": -15, "PBEsol": 8}}, "VASP's_error_in_b_in_HSE06_percent": -1}}}, "about_the_shells": "No symmetry was imposed on the runs. The approximate point group has those of the crystal's operations that keep the nearby atoms within 0.07 Å (0.2 Å in a flexible network, if its bonds match), and the main spins and their couplings within 15%, in HSE06 or on a mesh if one was run. Spins and tensors are averaged over it, since the supercell and its k-point often have less symmetry than the defect. Where they split like nuclei by more than that, the group found is too low. A shell is the nuclei of one element that lie about as far from the defect's middle and whose principal values match within about 5% of the largest, by symmetry or by chance. Its values are their mean, and its place, neighbours and axis are those of one of them. Only the defect's own atoms, those with the most spin and the most strongly coupled are given, and none that lies nearly as close to the defect's image in the next cell. The values are for one frozen structure, whose spin can be gathered on fewer atoms than ESR finds. A real centre that hops or tunnels between like distortions shows their average, and one on another of the host's sites may differ.", "approximate_point_group": "C1", "shells": [{"nucleus": "²⁷Al", "count": 1, "role": "the defect's own", "place_Å": "-1.27 0.17 -0.90", "from_the_nearest_atom_with_the_most_spin_Å": 1.84, "neighbours": "4 O at 1.70 to 1.84 Å", "spin_on_each_atom": {"HSE06": -0.003, "DD-PBE0": -0.003, "r²SCAN": -0.005, "PBEsol": -0.003}, "spin_in_its_sphere_in_HSE06": {"s": -0.003, "p": -0.005, "d": 0.001}, "isotropic_a_MHz": {"HSE06": -24.3, "DD-PBE0": -25.6, "r²SCAN": -25.0, "PBEsol": -21.6}, "axial_b_MHz": {"HSE06": 1.14, "DD-PBE0": 1.08, "r²SCAN": 0.96, "PBEsol": 0.96}, "principal_values_in_HSE06_MHz": [-25.5, -25.3, -22.0], "axis_of_b_in_HSE06": "0.91 0.18 0.37", "quadrupole_coupling_eQVzz/h_MHz": {"HSE06": 9.24, "DD-PBE0": 9.7, "r²SCAN": 8.5, "PBEsol": 7.98}, "η_in_HSE06": 0.32}, {"nucleus": "¹¹B", "count": 1, "role": "the defect's own", "place_Å": "1.27 -0.17 0.90", "from_the_nearest_atom_with_the_most_spin_Å": 1.53, "neighbours": "4 O at 1.43 to 1.53 Å", "spin_on_each_atom": {"HSE06": -0.014, "DD-PBE0": -0.013, "r²SCAN": -0.016, "PBEsol": -0.012}, "spin_in_its_sphere_in_HSE06": {"s": -0.004, "p": -0.013}, "isotropic_a_MHz": {"HSE06": -16.4, "DD-PBE0": -17.5, "r²SCAN": -18.3, "PBEsol": -14.5}, "core's_part_of_a_in_HSE06_MHz": 1.86, "axial_b_MHz": {"HSE06": 3.24, "DD-PBE0": 3.58, "r²SCAN": 2.73, "PBEsol": 2.22}, "principal_values_in_HSE06_MHz": [-20.6, -18.7, -9.93], "axis_of_b_in_HSE06": "0.59 -0.40 0.70", "quadrupole_coupling_eQVzz/h_MHz": {"HSE06": 0.97, "DD-PBE0": 1.1, "r²SCAN": 0.86, "PBEsol": 0.62}, "η_in_HSE06": 0.36}, {"nucleus": "¹⁷O", "count": 1, "role": "the one with the most spin in HSE06", "place_Å": "0.39 0.46 -0.18", "neighbours": "1 B at 1.53 Å and 1 Al at 1.84 Å", "spin_on_each_atom": {"HSE06": 0.851, "DD-PBE0": 0.912, "r²SCAN": 0.783, "PBEsol": 0.666}, "spin_in_its_sphere_in_HSE06": {"s": 0.013, "p": 0.679}, "isotropic_a_MHz": {"HSE06": -52.8, "DD-PBE0": -67.4, "r²SCAN": -97.8, "PBEsol": -26.7}, "core's_part_of_a_in_HSE06_MHz": 108, "axial_b_MHz": {"HSE06": -129, "DD-PBE0": -136, "r²SCAN": -120, "PBEsol": -100}, "principal_values_in_HSE06_MHz": [-310, 76.4, 75.5], "axis_of_b_in_HSE06": "-0.35 0.64 0.68", "quadrupole_coupling_eQVzz/h_MHz": {"HSE06": -13.7, "DD-PBE0": -14.9, "r²SCAN": -12.4, "PBEsol": -9.76}, "η_in_HSE06": 0.65}, {"nucleus": "¹⁷O", "count": 1, "place_Å": "1.26 0.86 1.91", "from_the_nearest_atom_with_the_most_spin_Å": 2.3, "neighbours": "1 B at 1.44 Å and 1 Si at 1.60 Å", "spin_on_each_atom": {"HSE06": 0.076, "DD-PBE0": 0.049, "r²SCAN": 0.101, "PBEsol": 0.135}, "spin_in_its_sphere_in_HSE06": {"s": 0.003, "p": 0.067}, "isotropic_a_MHz": {"HSE06": -21.1, "DD-PBE0": -22.5, "r²SCAN": -24.3, "PBEsol": -14.1}, "core's_part_of_a_in_HSE06_MHz": 11.0, "axial_b_MHz": {"HSE06": -13.7, "DD-PBE0": -9.41, "r²SCAN": -17.7, "PBEsol": -22.0}, "principal_values_in_HSE06_MHz": [-48.5, -7.54, -7.13], "axis_of_b_in_HSE06": "0.57 -0.32 0.76", "quadrupole_coupling_eQVzz/h_MHz": {"HSE06": -5.93, "DD-PBE0": -6.28, "r²SCAN": -5.4, "PBEsol": -4.97}, "η_in_HSE06": 0.22}, {"nucleus": "¹⁷O", "count": 1, "place_Å": "2.53 -0.41 0.25", "from_the_nearest_atom_with_the_most_spin_Å": 2.35, "neighbours": "1 B at 1.44 Å and 1 Si at 1.59 Å", "spin_on_each_atom": {"HSE06": 0.049, "DD-PBE0": 0.032, "r²SCAN": 0.065, "PBEsol": 0.086}, "spin_in_its_sphere_in_HSE06": {"s": 0.001, "p": 0.044}, "isotropic_a_MHz": {"HSE06": -2.66, "DD-PBE0": -4.23, "r²SCAN": -5.21, "PBEsol": -0.99}, "core's_part_of_a_in_HSE06_MHz": 7.44, "axial_b_MHz": {"HSE06": -9.21, "DD-PBE0": -6.64, "r²SCAN": -11.7, "PBEsol": -14.1}, "principal_values_in_HSE06_MHz": [-21.1, 6.82, 6.28], "axis_of_b_in_HSE06": "0.79 -0.10 0.60", "quadrupole_coupling_eQVzz/h_MHz": {"HSE06": -6.1, "DD-PBE0": -6.34, "r²SCAN": -5.7, "PBEsol": -5.49}, "η_in_HSE06": 0.34}, {"nucleus": "¹⁷O", "count": 1, "place_Å": "-1.08 -0.99 -2.13", "from_the_nearest_atom_with_the_most_spin_Å": 2.84, "neighbours": "1 Si at 1.57 Å and 1 Al at 1.70 Å", "spin_on_each_atom": {"HSE06": 0.025, "DD-PBE0": 0.017, "r²SCAN": 0.038, "PBEsol": 0.054}, "spin_in_its_sphere_in_HSE06": {"p": 0.023}, "isotropic_a_MHz": {"HSE06": -1.47, "DD-PBE0": -2.13, "r²SCAN": -3.24, "PBEsol": -0.48}, "core's_part_of_a_in_HSE06_MHz": 3.8, "axial_b_MHz": {"HSE06": -4.8, "DD-PBE0": -3.48, "r²SCAN": -6.79, "PBEsol": -8.72}, "principal_values_in_HSE06_MHz": [-11.1, 3.35, 3.31], "axis_of_b_in_HSE06": "0.80 0.33 0.50", "quadrupole_coupling_eQVzz/h_MHz": {"HSE06": -3.74, "DD-PBE0": -3.88, "r²SCAN": -3.34, "PBEsol": -3.3}, "η_in_HSE06": 0.41}, {"nucleus": "²⁹Si", "count": 1, "place_Å": "3.53 0.07 -0.90", "from_the_nearest_atom_with_the_most_spin_Å": 3.24, "neighbours": "4 O at 1.59 to 1.63 Å", "spin_on_each_atom": {"HSE06": -0.001, "DD-PBE0": -0.001, "r²SCAN": -0.001, "PBEsol": 0.0}, "isotropic_a_MHz": {"HSE06": 2.27, "DD-PBE0": 1.87, "r²SCAN": 2.89, "PBEsol": 2.72}, "axial_b_MHz": {"HSE06": -0.41, "DD-PBE0": -0.4, "r²SCAN": -0.42, "PBEsol": -0.44}, "principal_values_in_HSE06_MHz": [2.79, 2.57, 1.44], "axis_of_b_in_HSE06": "0.97 -0.07 -0.23"}, {"nucleus": "²⁹Si", "count": 1, "place_Å": "2.16 2.02 2.55", "from_the_nearest_atom_with_the_most_spin_Å": 3.61, "neighbours": "4 O at 1.60 to 1.62 Å", "spin_on_each_atom": {"HSE06": 0.001, "DD-PBE0": 0.001, "r²SCAN": 0.001, "PBEsol": 0.002}, "spin_in_its_sphere_in_HSE06": {"d": 0.001}, "isotropic_a_MHz": {"HSE06": 1.69, "DD-PBE0": 0.32, "r²SCAN": 3.77, "PBEsol": 5.18}, "axial_b_MHz": {"HSE06": -0.65, "DD-PBE0": -0.57, "r²SCAN": -0.67, "PBEsol": -0.68}, "principal_values_in_HSE06_MHz": [2.49, 2.19, 0.39], "axis_of_b_in_HSE06": "0.41 0.86 0.29"}], "agreement_between_methods": {"about": "Each is against HSE06. The overlap is 1 − Σ|s − s′|/Σ(|s| + |s′|) over all atoms, and is 1 where their spins are the same. The counts and the mean are over the shells above that have a principal value of 5 MHz or more in HSE06, and the mean is of the changes' sizes, in the principal value whose axis lies nearest to that of HSE06's largest.", "DD-PBE0": {"overlap_of_the_atoms'_spins": 0.94, "shells_with_the_same_sign_of_a": "6 of 6", "same_strongest_shell": true, "mean_change_in_the_largest_principal_value_percent": 12}, "r²SCAN": {"overlap_of_the_atoms'_spins": 0.93, "shells_with_the_same_sign_of_a": "6 of 6", "same_strongest_shell": true, "mean_change_in_the_largest_principal_value_percent": 21}, "PBEsol": {"overlap_of_the_atoms'_spins": 0.82, "shells_with_the_same_sign_of_a": "6 of 6", "same_strongest_shell": true, "mean_change_in_the_largest_principal_value_percent": 28}}, "host_crystal": {"space_group": "P3_221", "primitive_cell_Å": ["4.9192 0.0000 0.0000", "-2.4596 4.2602 0.0000", "0.0000 0.0000 5.4160"], "supercell_matrix": [[-2, 1, 0], [-2, -3, 0], [2, 1, 2]], "nearest_image_Å": 13}, "run_times": ["a rough start in PBEsol or PBEsol+U, an HSE06 relaxation, and the couplings in HSE06 and then in the three other methods, in VASP (144 atoms): 4,043 s on 16 vCPUs (AMD EPYC)."]}